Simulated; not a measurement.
{"formula": "Rb4LaCe3S8", "space_group": "R-3m", "property": "lattice thermal conductivity", "of": {"temperature_K": 600}, "method": {"name": "the phonons' Boltzmann equation with three-phonon, four-phonon and isotope scattering but none by spins, and wave-like tunnelling between branches, on forces from r²SCAN+rVV10", "program": "The DFT code, phono3py 4.13 and FourPhonon 1.3, with our own scripts for the force constants", "known_error": "In our test of r²SCAN near 300 K on 7 crystals with such strongly damped phonons, it was typically a factor of 1.4 from the measured value, and mostly too low. None of those was a metal or a magnet, or held hydrogen."}, "notes": ["La and Ce are ordered here on sites with like surroundings, over which a real sample may mix them at random. The conductivity is the ordered model's. Scattering by disorder is left out, so the disordered alloy's may be several times lower, above all where it mixes unlike masses.", "The conductivity is a mean over directions, for the perfect lattice as it is at 0 K, whether or not that survives to this temperature.", "The force constants were fitted to the forces in 84 randomly displaced supercells, with Born charges found by perturbation theory with PBEsol+U, on the crystal as relaxed in that, with a U of 4 eV on Ce.", "The forces are those of the ferromagnetic state that was calculated, at 0 K. Heat that the spins carry is left out, and so is their scattering of phonons. That scattering would lower the lattice's part, above all where the spins are disordered. In our test at 300 K, MnF₂, MnO and MnTe, and NiO and Fe₂O₃ with a U, came out at 0.7 to 1.4 times their measured conductivities, but Cr₂O₃ at 3.4 times.", "The strongest bonds set the cubic forces' share, which says little of a loosely held atom.", "The carriers' medians are weighted by the heat that each mode carries, and that of the free path needn't be the product of the other two. These medians follow whichever modes still carry the heat, so more scattering can raise them.", "Branches are counted from the lowest at each wavevector.", "The phonons' mesh has 441 wavevectors, and a listed mode's share of the heat is that of all its equivalent wavevectors together. The modes nearest Γ also stand for the longer waves that the mesh misses, so their shares, and those of the lowest frequencies, depend on the mesh.", "Tunnelling between branches is in the conductivity, and is left out of the shares of the heat and of the medians.", "This cell is nearly made up of copies of a smaller one, whose branches it folds together, so tunnelling's share isn't settled. In our test, on structures that a learned potential relaxed and with its forces, practically pure MgO, Si and AlN in cells of 16 to 64 atoms got 11 to 25% less conductivity than in their own cells, and up to 22% of it counted as tunnelling, against under 1%.", "An element's sites are numbered in the order in which the structure lists them.", "The heat capacity and the diffusivity too are the vibrations' alone.", "Wavevectors q are in the reciprocal axes of the conventional cell.", "The remaining notes are on the crystal's structure and ground state.", "r²SCAN leaves the 4f electron of trivalent Ce at the Fermi level, which can make an insulator a metal. A partly filled 4f shell has several states in r²SCAN, and a calculation can end in one that is up to 0.1 eV per atom above the lowest.", "r²SCAN+rVV10 can choose the wrong magnetic order, or give one to a crystal that really has none."], "caution": "Some of these results are doubtful; see the notes after them.", "values": {"conductivity_W_per_m_K": 1.7, "conductivity_by_axis_W_per_m_K": {"a": 1.9, "b": 1.9, "c": 1.3}, "isotopically_pure_conductivity_W_per_m_K": 1.7, "conductivity_in_100_nm_grains_W_per_m_K": 1.4, "conductivity_by_axis_within_one_100_nm_grain_W_per_m_K": {"a": 1.6, "b": 1.6, "c": 0.95}, "frequency_below_which_heat_is_carried_in_100_nm_grains_cm-1": {"50%": 54, "90%": 110}, "percent_of_heat_by_the_lowest_three_branches_in_100_nm_grains": 58, "lattice_thermal_diffusivity_mm2_per_s": 1.3, "isochoric_heat_capacity_MJ_per_m3_K": 1.37, "heat_carriers": {"median_free_path_nm": 13, "median_speed_km_per_s": 2.1, "median_lifetime_ps": 5.5, "percent_of_heat_capacity_that_carries_half_the_heat": 2.0}, "frequency_below_which_heat_is_carried_cm-1": {"50%": 48, "90%": 99}, "percent_of_heat_by_frequency_cm-1": {"0 to 20": 13, "20 to 40": 27, "40 to 60": 26, "60 to 80": 15, "80 to 100": 10, "100 to 120": 4, "120 to 140": 2, "over 140": 3}, "percent_of_heat_by_branch": {"1": 23, "2": 20, "3": 23, "4": 4, "5": 3, "6": 2, "7 to 48": 27}, "modes_that_carry_the_most_heat": [{"branch": 3, "at": "q = (1/7, 0, 0)", "equivalent_wavevectors": 6, "frequency_cm-1": 29, "speed_km_per_s": 4.5, "lifetime_ps": 14, "percent_of_heat": 4.2}, {"branch": 1, "at": "q = (0, 1/7, 1/3)", "equivalent_wavevectors": 6, "frequency_cm-1": 17, "speed_km_per_s": 2.1, "lifetime_ps": 73, "percent_of_heat": 4.0}, {"branch": 2, "at": "q = (0, 1/7, 1/3)", "equivalent_wavevectors": 6, "frequency_cm-1": 18, "speed_km_per_s": 2.2, "lifetime_ps": 59, "percent_of_heat": 3.7}, {"branch": 3, "at": "q = (1/7, 0, 1/3)", "equivalent_wavevectors": 6, "frequency_cm-1": 32, "speed_km_per_s": 3.9, "lifetime_ps": 15, "percent_of_heat": 2.9}, {"branch": 1, "at": "q = (1/7, 0, 2/3)", "equivalent_wavevectors": 6, "frequency_cm-1": 26, "speed_km_per_s": 2.2, "lifetime_ps": 57, "percent_of_heat": 2.8}, {"branch": 3, "at": "q = (0, 0, 1/3)", "equivalent_wavevectors": 2, "frequency_cm-1": 20, "speed_km_per_s": 4.0, "lifetime_ps": 38, "percent_of_heat": 2.4}, {"branch": 2, "at": "q = (1/7, 0, 0)", "equivalent_wavevectors": 6, "frequency_cm-1": 17, "speed_km_per_s": 2.7, "lifetime_ps": 14, "percent_of_heat": 1.6}, {"branch": 3, "at": "q = (1/7, 1/7, 1/3)", "equivalent_wavevectors": 12, "frequency_cm-1": 53, "speed_km_per_s": 4.0, "lifetime_ps": 4.3, "percent_of_heat": 1.4}], "heat_capacity_weighted_anharmonic_linewidth_percent_of_frequency": 4.4, "cubic_forces_at_classical_thermal_displacements_percent_of_harmonic": 27, "four_phonon_percent_of_heat_carrying_phonons_scattering": 15, "tunnelling_percent_of_conductivity": null}, "structure": {"cell": {"a": 8.512, "c": 22.786}, "sites": [["Rb", "3a", 0, 0, 0], ["Rb", "9e", 0.5, 0, 0], ["La", "3b", 0, 0, 0.5], ["Ce", "9d", 0.5, 0, 0.5], ["S", "6c", 0, 0, 0.233], ["S", "18h", 0.1654, 0.8346, 0.1]], "relaxed_in": "r²SCAN+rVV10", "starting_structure": "a calculated one from the Alexandria database"}, "ground_state": {"method": "r²SCAN+rVV10", "program": "dft", "energy_above_hull_meV_per_atom": 0, "magnetic_order": "ferromagnetic", "kind_of_order_is_decided_in_this_method": false}, "notes_on_the_results": {"notes": ["The conductivity would be 17% higher without four-phonon scattering, and 2% lower in the relaxation-time approximation.", "Our own correction for the longest sound waves, which phono3py's mesh samples poorly, gives 8% of the conductivity.", "The grains' walls are taken to scatter every phonon. The conductivity in grains includes 0.23 W/(m K) of tunnelling, which was calculated again with the walls' scattering added to the modes' widths. The values by axis within one grain include tunnelling.", "Tunnelling isn't calculated again for the mean values without four-phonon scattering and with one isotope of each element, but is held at 0.23 W/(m K).", "By the fitted force constants, the lowest optical mode at Γ is 63 cm⁻¹, moving the atoms mostly perpendicular to c, with 90% of its kinetic energy on Rb (90% on Rb2); and the lowest mode of the waves that double the cell, at q = (0, 0, 3/2), is 42 cm⁻¹, moving the atoms mostly perpendicular to c, with 58% of its kinetic energy on Ce, 24% on S (18% on S2) and 19% on La. A mode can be low because its atoms are heavy, so these shares needn't show which atom is held most loosely.", "At 600 K its phonons are strongly damped. Heat then also shifts their frequencies, which is left out, and can change the value by a third or more.", "The fitted force constants give no imaginary phonon.", "Its harmonic spectrum, by frozen waves, isn't settled, since shifts of the atoms by about 0.003 Å changed the energy or the moments by more than harmonic forces allow. So its stability isn't known, and the same may have spoilt the numbers here.", "The remaining notes are on the crystal's structure and ground state.", "The magnetic order is undecided, since the lowest states are too close to rank with confidence.", "Beside the open 4f shell of trivalent Ce, the gap in r²SCAN+rVV10 usually opens at the 4f levels, and one of this size was typically a third of HSE06's in our tests."]}, "run_times": {"this_property": ["Drawing of randomly displaced supercells: 2 s on 4 vCPUs (AMD EPYC).", "r²SCAN+rVV10 single point, 88 runs (spin-polarised): from 20 s (48 atoms, 4 k-points) to 3.2 min (80 atoms, 6 k-points) on 16 vCPUs, summing to 92 min.", "PBEsol+U single point, 5 runs (16 atoms, spin-polarised): from 9 s (16 k-points, light settings) to 76 s (25 k-points) on 4 vCPUs (AMD EPYC), summing to 2.5 min.", "PBEsol+U search for the lowest filling of the orbitals, 2 runs (16 atoms, 9 k-points, spin-polarised, light settings): 9 to 28 s each on 4 vCPUs (AMD EPYC).", "PBEsol+U relaxation (16 atoms, 25 k-points, spin-polarised, 5 steps): 63 s on 4 vCPUs (AMD EPYC).", "PBEsol+U single point with band energies (16 atoms, 108 k-points, bands at 35 k-points, spin-polarised): 14 s on 16 vCPUs (AMD EPYC).", "PBEsol+U single point with band energies (16 atoms, 108 k-points, bands at 3 k-points, spin-polarised): 28 s on 4 vCPUs (AMD EPYC).", "PBEsol+U DFPT permittivity and Born charges with their ground state (16 atoms, 50 k-points, 72-point k-mesh for the field's response in a reduced basis, spin-polarised): 4.1 min on 16 vCPUs (Intel Xeon).", "phono3py and FourPhonon, phonon Boltzmann transport with three-phonon scattering and randomly sampled four-phonon processes, after a fit of force constants to given forces (16 atoms, 441 three-phonon q-points): 2.8 min on 16 vCPUs (AMD EPYC).", "Together these used 27 vCPU-hours."]}}